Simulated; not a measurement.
{"formula": "Hf2Sb", "space_group": "I4/mmm", "property": "electric field gradients and quadrupole couplings", "method": {"name": "r²SCAN", "program": "dft", "known_error": "In our tests on 74 crystals, none a known magnet or with a U, 83 quadrupole couplings lay typically 10% from the measured ones, but small ones can be far off, and in four salts with nearly degenerate d orbitals Fe's Mössbauer splittings were mostly 1.6 to 3 times too large."}, "notes": ["The gradients are for atoms at rest. Vzz is the tensor's principal value of largest size. A coupling is the size of eQVzz/h, for the isotope's tabulated quadrupole moment Q (Stone, IAEA, INDC(NDS)-0833, 2021).", "Spin–orbit coupling is left out, which can move the gradients at and beside Hf and Sb. In our tests it moved some heavy elements' by next to nothing, and Bi's in Bi₂Se₃ by over half.", "The gradients are those of the magnetic state, whose order, uneven filling of the orbitals or slight distortion can give a site a gradient or an asymmetry that the structure's symmetry forbids. Where it makes a site's atoms differ, the largest is given. An NQR line leaves out the hyperfine field of that order, which would split it."], "caution": "Some of these results are doubtful; see the notes after them.", "values": {"sites": {"Hf": {"Vzz_1e21_V_per_m2": -6.98, "asymmetry": 0.0, "isotope": "177Hf", "quadrupole_coupling_size_MHz": 569, "highest_NQR_line_MHz": 122}, "Sb": {"Vzz_1e21_V_per_m2": 11.0, "asymmetry": 0.0, "Vzz_axis": "along c (towards a neighbouring Hf)", "isotope": "121Sb", "quadrupole_coupling_size_MHz": 145, "highest_NQR_line_MHz": 43.5}}}, "structure": {"cell": {"a": 3.698, "c": 9.509}, "sites": [["Hf", "4e", 0, 0, 0.3379], ["Sb", "2a", 0, 0, 0]], "relaxed_in": "r²SCAN", "starting_structure": "a calculated one from the Alexandria database"}, "ground_state": {"method": "r²SCAN", "program": "dft", "energy_above_hull_meV_per_atom": 68, "magnetic_order": "antiferromagnetic"}, "notes_on_the_results": {"notes": ["By Löwdin's projections, Sb's p orbital along the axis of Vzz holds 1.16 electrons, and the two across it 1.22 each on average. These counts move charge from anions to cations, so they compare only between sites with like neighbours, and to about 0.03 electron. In our tests an imbalance of under 0.2 electron followed the gradient poorly.", "At Hf, a coarser mesh of k-points may change the gradient by up to a quarter, or by 0.04 × 10²¹ V/m² where it is small.", "The remaining notes are on the crystal's structure and ground state.", "The crystal lies 68 meV per atom above another structure of this formula, one built by analogy with a form of Hf₂As, in space group Pnnm.", "Only some starts reach its moments, and DFT often gives such a metal moments that the real one lacks, so this one's may not be real."]}, "run_times": {"this_property": ["r²SCAN single point with electric field gradients, 2 runs (6 atoms, spin-polarised): 21 s (1,440 k-points) and 34 s (2,904 k-points) on 16 vCPUs (AMD EPYC).", "r²SCAN single point (6 atoms, 1,944 k-points, spin-polarised): 2.5 min on 16 vCPUs (Intel Xeon).", "Together these used 54 vCPU-minutes."]}}